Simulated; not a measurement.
{"formula": "ZnCo2O4", "space_group": "Fd-3m", "property": "relaxed structure and ground state", "method": {"name": "r²SCAN+D4", "program": "dft", "in_general": "The crystal is relaxed with density functional theory in a plane-wave PAW code, using r²SCAN+D4, with spin. That is r²SCAN, a meta-GGA functional, with the D4 correction for dispersion forces. DFT starts from a learned potential's guess (PET-MAD or PET-OMat) where that lies near the starting structure, and from the starting structure too where the guess goes far. A few collinear magnetic orders are tried wherever a moment survives, and the relaxation keeps the starting symmetry unless such an order lowers it. All this is at 0 K, for perfectly ordered crystals, without zero-point energy, spin–orbit coupling or a Hubbard U. D4 adds an attraction between pairs of atoms, whose strength goes by their elements, their numbers of neighbours and their estimated charges, and a term for triples. For many elements the pairs' strength can change abruptly with the number of neighbours, which put steps of up to 40 meV per atom in the energies of their measured crystals as we scaled the cells. Such steps turned up with Be, Na, Mg, K, Ca, Cr, Mn, Fe, Co, Ni, Rb, Sr, Tc, Ru, Pd, In, Sn, Cs, Ba, Eu, Re, Os, Tl and Pb, though seldom with some of them. Smaller ones, of up to about 7 meV per atom, also turned up with some of the other elements, most often Mo and W."}, "notes": ["The dispersion term of r²SCAN+D4 can change abruptly with an atom's number of neighbours. As we scaled measured crystals' cells, this put steps of up to 9 meV per atom in the energies of some with Co. We didn't check this crystal or its elements' references for such a step. One could make its cell and energy wrong."], "structure": {"origin_choice": 2, "cell": {"a": 8.043}, "sites": [["Zn", "8a", 0.125, 0.125, 0.125], ["Co", "16d", 0.5, 0.5, 0.5], ["O", "32e", 0.264, 0.264, 0.264]], "relaxed_in": "r²SCAN+D4", "starting_structure": "a calculated one from the Materials Project", "before_relaxation": {"space_group": "Fd-3m", "origin_choice": 2, "cell": {"a": 8.067}, "sites": [["Zn", "8a", 0.125, 0.125, 0.125], ["Co", "16d", 0.5, 0.5, 0.5], ["O", "32e", 0.2641, 0.2641, 0.2641]]}}, "values": {"volume_Å3_per_atom": 9.29, "density_g_per_cm3": 6.31, "formation_energy_eV_per_atom": -1.538, "band_gap_eV": 1.66, "least_direct_gap_eV": 1.66, "magnetic_order": "none"}, "notes_on_the_results": {"notes": ["Relaxed ZnCo₂O₄: space group Fd-3m, 14 atoms in the primitive cell, 9.29 Å³ per atom, 6.31 g/cm³", "Neighbours: Zn has 4 O at 1.94 Å [ZnO₄ tetrahedron]. Co has 6 O at 1.90 Å [CoO₆ octahedron, angles 83 to 97°]. O has 3 Co at 1.90 Å and 1 Zn at 1.94 Å. The shortest Co–Co distance is 2.84 Å, Zn–Co 3.33 Å and Zn–Zn 3.48 Å.", "Formation energy: −1.538 eV per atom, from hcp Zn (space group P6_3/mmc), ferromagnetic fcc Co (space group Fm-3m; r²SCAN+D4 puts this form 26 meV per atom lower than hcp Co) and O₂ molecules.", "Magnetism: no moments. No lower state came from starting with parallel or opposed spins.", "Band gap (r²SCAN+D4): 1.66 eV, direct, at a point near k = (0.97, 0, 0). Here k is in the reciprocal axes of the conventional cell."]}, "run_times": {"this_calculation": ["r²SCAN+D4 single point, 7 runs: from 3 s (14 atoms, 4×4×4 k-mesh, light settings) to 25 s (28 atoms, 64 k-points, spin-polarised, light settings) on 4 vCPUs, summing to 86 s.", "r²SCAN+D4 relaxation (14 atoms, 4×4×4 k-mesh, 5 steps): 5 s on 4 vCPUs (AMD EPYC).", "r²SCAN+D4 single point (14 atoms, 128 k-points, spin-polarised, light settings): 9 s on 4 vCPUs (AMD EPYC).", "r²SCAN+D4 single point with band energies, 3 runs (14 atoms, 4×4×4 k-mesh): from 4 s (bands at 19 k-points) to 8 s (bands at 34 k-points) on 4 vCPUs, summing to 16 s.", "Together these used 7.7 vCPU-minutes."]}}